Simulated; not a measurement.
{"formula": "HgCd3Te4", "space_group": "P-4m2", "property": "relaxed structure and formation energy", "method": {"name": "r²SCAN+rVV10", "program": "dft", "known_error": "On compounds with a large volume per atom in our tests, it missed measured formation enthalpies by 0.06 eV per atom and volumes by 1.7% on average. Its competing phases and elements may have used one too. Put on one zero, their energies agreed within 0.13 meV per atom in nine of ten, but about one magnetic run in fifty ended in another state."}, "notes": ["A learned potential took the relaxation's first steps, and DFT finished it. No distortion of lower symmetry was looked for, except any that an order of spins or orbitals brings, so the crystal may be unstable against one.", "The values with spin–orbit coupling rest on a further run, with no atom moved. All the others leave it out.", "The hull is built from a list of measured and predicted phases of these elements, in the same method. Most of those were relaxed by a learned potential and then loosely by DFT, which in a few left the potential's cell as it was.", "A label such as Cd1 counts that element's sites, in the structure's order.", "The formation energy is relative to solid Hg, hcp Cd and trigonal Te.", "Our list of phases has no other structure of this formula, so none was compared.", "Its two gaps alone don't show whether spin–orbit coupling has inverted the bands.", "Without spin–orbit coupling, a narrow gap in r²SCAN+rVV10 of a compound of Sb, Te, Hg or Tl can be too wide as well as too narrow.", "With spin–orbit coupling a gap in r²SCAN+rVV10 is usually too narrow, unless the bands are inverted, so it needn't be nearer the real one than the gap without."], "values": {"formation_energy_eV_per_atom": -0.425, "energy_above_hull_meV_per_atom": 3, "cohesive_energy_eV_per_atom": 2.27, "band_gap_eV": 0.71, "gap_is_direct": true, "least_direct_gap_eV": 0.71, "density_g_per_cm3": 6.28, "volume_Å3_per_atom": 34.63, "magnetic_order": "none", "formation_energy_with_spin_orbit_eV_per_atom": -0.423, "band_gap_with_spin_orbit_eV": 0.46, "least_direct_gap_with_spin_orbit_eV": 0.46, "dimensions_of_bonding": 3, "is_polar": false, "nearest_neighbours_Å": {"Cd–Te": 2.82, "Hg–Te": 2.83}, "neighbours": {"Hg": "4 Te at 2.83 Å [HgTe₄ tetrahedron]", "Cd1": "4 Te at 2.82 Å [CdTe₄ tetrahedron]", "Cd2": "4 Te at 2.82 Å [CdTe₄ tetrahedron]", "Te1": "2 Cd at 2.82 Å and 2 Hg at 2.83 Å", "Te2": "4 Cd at 2.82 Å"}, "lowest_mixture_of_other_formulas": [{"formula": "CdTe", "space_group": "F-43m", "share_of_atoms": 0.75, "formation_energy_eV_per_atom": -0.517, "structure_is_from": "the Materials Project"}, {"formula": "HgTe", "space_group": "F-43m", "share_of_atoms": 0.25, "formation_energy_eV_per_atom": -0.161, "structure_is_from": "the Materials Project"}], "energy_above_that_mixture_meV_per_atom": 3}, "measured": ["Measured on Cd0.75Hg0.25Te (alloy, F-43m): optical gap 1.15 eV (film, electrodeposited as x = 0.72, annealed at 300 C with Hg loss, optical absorption).", "Measured on Cd0.75Hg0.25Te (alloy, F-43m): optical gap 1.03 eV (film, electrodeposited, annealed at 300 C, optical absorption)."], "structure": {"cell": {"a": 4.611, "c": 13.03}, "sites": [["Hg", "1a", 0, 0, 0], ["Cd", "1d", 0, 0, 0.5], ["Cd", "2f", 0.5, 0.5, 0.2501], ["Te", "2g", 0, 0.5, 0.1256], ["Te", "2g", 0, 0.5, 0.625]], "relaxed_in": "r²SCAN+rVV10", "before_relaxation": {"source": "a calculated one from the Alexandria database", "space_group": "P-4m2", "cell": {"a": 4.681, "c": 13.245}, "sites": [["Hg", "1a", 0, 0, 0], ["Cd", "1d", 0, 0, 0.5], ["Cd", "2f", 0.5, 0.5, 0.2507], ["Te", "2g", 0, 0.5, 0.1262], ["Te", "2g", 0, 0.5, 0.6246]]}}, "notes_on_the_results": {"notes": ["Through its 4 Te, Hg shares corners with 4 Hg (Hg–Te–Hg 109°) and 8 Cd. Through its 4 Te, Cd1 shares corners with 12 Cd (Cd–Te–Cd 109 to 110°). Through its 4 Te, Cd2 shares corners with 4 Hg and 8 Cd (Cd–Te–Cd 109 to 110°).", "The relaxed crystal is itself among the listed phases, one from Alexandria.", "No moments survive from a start with parallel spins.", "The band gap is direct, at Γ."]}, "run_times": {"relaxation_and_ground_state": ["The learned potential PET-MAD, first guess at the structure, which DFT may not use (8 atoms): 15 s on 4 vCPUs (Intel Xeon).", "r²SCAN+rVV10 single point, 3 runs (8 atoms): from 8 s (128 k-points) to 24 s (32 k-points, spin-polarised) on 4 vCPUs, summing to 42 s.", "r²SCAN+rVV10 relaxation (8 atoms, 100 k-points, 5 steps): 45 s on 4 vCPUs (Intel Xeon).", "r²SCAN+rVV10 single point with band energies (8 atoms, 100 k-points, bands at 63 k-points): 8 s on 16 vCPUs (AMD EPYC).", "r²SCAN+rVV10 single point with band energies (8 atoms, 100 k-points, bands at 3 k-points): 21 s on 4 vCPUs (Intel Xeon).", "r²SCAN+rVV10+SOC single point with band energies, 2 runs (8 atoms, 50 k-points): 11 s (with a search for the band edges over many further k-points) and 15 s (bands at 9 k-points) on 16 vCPUs (AMD EPYC).", "Together these used 17 vCPU-minutes."]}}